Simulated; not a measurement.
{"series": "surface segregation, as the crystal changes (dopant: Te; face: (001)-2×1; cover: none; strain: strained by −3.0% in its plane)", "what_changes": "the crystal", "about": "These values are gathered from the members' own records, and the series may have further members that aren't given here. A pair of members is compared in the methods that have both. The methods disagree on it if two put it in opposite orders, each by more than any stated margin, and it's otherwise too close to tell if one is within that margin. Signs are counted likewise. A percentage is null where the mean size is within the margin. Agreement between methods doesn't show that they're right.", "quantities": [{"quantity": "the segregation energy from a deep layer to the lowest site in the outermost layer of the atoms that it replaces, with any cover left in place, in eV", "methods_and_checks": ["Plane-wave PAW DFT on slabs in the DFT code, with no zero-point terms. The structures were relaxed with r²SCAN+rVV10, and any other method is a single point on those. This sort of step missed our check against measurements. Against 6 measured segregation enthalpies on Si(001) and Ge(001), r²SCAN+rVV10 was off by 0.29 eV on average (53% of their mean size), and too low in 4. On the same structures the error was 0.30 eV (53%) in HSE06-D3(BJ), 0.26 eV (47%) in rev-vdW-DF2, 0.28 eV (51%) in RPBE. Of 9 differences over 0.3 eV between those cases, r²SCAN+rVV10 had the right sign in 8, and was off by 0.39 eV (72%) on average. The references are all one laboratory's, from growth that may not have reached equilibrium, and no compound was checked. RPBE has no dispersion term, so can put a state that dispersion binds, as it does a large adsorbed molecule, far too high. The methods' agreement is therefore also counted without it. "], "members": [{"member": "Ge, in a cell of four dimers", "note": "Its own record lists a doubt.", "r²SCAN+rVV10": -3.65, "HSE06-D3(BJ)": -3.82, "rev-vdW-DF2": -3.07, "RPBE": -3.14}, {"member": "Si", "note": "Its own record lists a doubt. The program warned of one of its states in HSE06-D3(BJ).", "r²SCAN+rVV10": -3.61, "HSE06-D3(BJ)": -3.75, "rev-vdW-DF2": -3.35, "RPBE": -3.39}], "agreement": {"margin": 0.03, "all methods but RPBE": {"on_each_member's_sign": {"agree": 2, "disagree": 0}, "on_each_pair's_order": {"agree": 0, "disagree": 1}}, "all methods": {"on_each_member's_sign": {"agree": 2, "disagree": 0}, "on_each_pair's_order": {"agree": 0, "disagree": 1}}, "HSE06-D3(BJ) against r²SCAN+rVV10": {"on_each_member's_sign": {"agree": 2, "disagree": 0}, "on_each_pair's_order": {"agree": 1, "disagree": 0}, "mean_difference": -0.155, "mean_absolute_difference_as_percent_of_the_mean_size": 4.3, "mean_absolute_difference_in_changes_between_members_as_percent_of_their_mean_size": 75.0}, "rev-vdW-DF2 against r²SCAN+rVV10": {"on_each_member's_sign": {"agree": 2, "disagree": 0}, "on_each_pair's_order": {"agree": 0, "disagree": 1}, "mean_difference": 0.42, "mean_absolute_difference_as_percent_of_the_mean_size": 11.6, "mean_absolute_difference_in_changes_between_members_as_percent_of_their_mean_size": 800.0}, "RPBE against r²SCAN+rVV10": {"on_each_member's_sign": {"agree": 2, "disagree": 0}, "on_each_pair's_order": {"agree": 0, "disagree": 1}, "mean_difference": 0.365, "mean_absolute_difference_as_percent_of_the_mean_size": 10.1, "mean_absolute_difference_in_changes_between_members_as_percent_of_their_mean_size": 725.0}}}, {"quantity": "the segregation energy from a deep layer to the lowest site in the second outermost layer of the atoms that it replaces, with any cover left in place, in eV", "methods_and_checks": ["Plane-wave PAW DFT on slabs in the DFT code, with no zero-point terms. The structures were relaxed with r²SCAN+rVV10, and any other method is a single point on those. This sort of step missed our check against measurements. Against 6 measured segregation enthalpies on Si(001) and Ge(001), r²SCAN+rVV10 was off by 0.29 eV on average (53% of their mean size), and too low in 4. On the same structures the error was 0.30 eV (53%) in HSE06-D3(BJ), 0.26 eV (47%) in rev-vdW-DF2, 0.28 eV (51%) in RPBE. Of 9 differences over 0.3 eV between those cases, r²SCAN+rVV10 had the right sign in 8, and was off by 0.39 eV (72%) on average. The references are all one laboratory's, from growth that may not have reached equilibrium, and no compound was checked. RPBE has no dispersion term, so can put a state that dispersion binds, as it does a large adsorbed molecule, far too high. The methods' agreement is therefore also counted without it. "], "members": [{"member": "Ge, in a cell of four dimers", "note": "Its own record lists a doubt.", "r²SCAN+rVV10": -2.07, "HSE06-D3(BJ)": -2.25, "rev-vdW-DF2": -1.8, "RPBE": -1.86}, {"member": "Si", "note": "Its own record lists a doubt. The program warned of one of its states in HSE06-D3(BJ).", "r²SCAN+rVV10": -1.49, "HSE06-D3(BJ)": -1.68, "rev-vdW-DF2": -1.22, "RPBE": -1.24}], "agreement": {"margin": 0.03, "all methods but RPBE": {"on_each_member's_sign": {"agree": 2, "disagree": 0}, "on_each_pair's_order": {"agree": 1, "disagree": 0}}, "all methods": {"on_each_member's_sign": {"agree": 2, "disagree": 0}, "on_each_pair's_order": {"agree": 1, "disagree": 0}}, "HSE06-D3(BJ) against r²SCAN+rVV10": {"on_each_member's_sign": {"agree": 2, "disagree": 0}, "on_each_pair's_order": {"agree": 1, "disagree": 0}, "mean_difference": -0.185, "mean_absolute_difference_as_percent_of_the_mean_size": 10.4, "mean_absolute_difference_in_changes_between_members_as_percent_of_their_mean_size": 1.7}, "rev-vdW-DF2 against r²SCAN+rVV10": {"on_each_member's_sign": {"agree": 2, "disagree": 0}, "on_each_pair's_order": {"agree": 1, "disagree": 0}, "mean_difference": 0.27, "mean_absolute_difference_as_percent_of_the_mean_size": 15.2, "mean_absolute_difference_in_changes_between_members_as_percent_of_their_mean_size": 0.0}, "RPBE against r²SCAN+rVV10": {"on_each_member's_sign": {"agree": 2, "disagree": 0}, "on_each_pair's_order": {"agree": 1, "disagree": 0}, "mean_difference": 0.23, "mean_absolute_difference_as_percent_of_the_mean_size": 12.9, "mean_absolute_difference_in_changes_between_members_as_percent_of_their_mean_size": 6.9}}}]}